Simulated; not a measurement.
{"formula": "Au6In", "space_group": "P4/mmm", "property": "Bader charges", "method": {"name": "r²SCAN, with Bader's analysis of the density", "program": "our DFT code", "known_error": "In our tests on over 100 crystals, our DFT code's and VASP's mean charges of an element differed by 0.01 e in the median, and by about 0.3 e at most, in perchlorates, where our DFT code's match a calculation with all the electrons."}, "notes": ["Sites are numbered by element in the order of the structure's list, and are given only where an element's atoms differ by 0.05 e or more.", "A Bader charge is not an oxidation state: in a salt it's usually smaller, and in an alloy it also counts how the atoms share the space.", "Our own script averages the atoms' charges, and gives any maximum of the density on a bond between two like atoms of a non-metal or metalloid to those atoms.", "Electrons between the atoms, as in an electride, count as an atom's unless the density has a maximum there.", "The values leave out spin–orbit coupling."], "values": {"mean_charges_e": {"Au": -0.16, "In": 0.95}, "charges_of_unlike_sites_e": {"Au1": -0.06, "Au2": -0.33, "Au3": -0.14}, "mean_basin_volumes_Å3": {"Au": 20.1, "In": 15.0}}, "structure": {"cell": {"a": 4.046, "c": 8.285}, "sites": [["Au", "1a", 0, 0, 0], ["Au", "1d", 0.5, 0.5, 0.5], ["Au", "4i", 0, 0.5, 0.2351], ["In", "1b", 0, 0, 0.5]], "relaxed_in": "r²SCAN", "starting_structure": "a calculated one from the Alexandria database"}, "ground_state": {"method": "r²SCAN", "program": "our DFT code", "energy_above_hull_meV_per_atom": 70, "magnetic_order": "none"}, "run_times": {"this_property": ["Our DFT code, r²SCAN single point with Bader charges (7 atoms, 648 k-points): 29 s on 4 vCPUs (Intel Xeon)."]}}